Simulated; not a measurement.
{"film": "amorphous In–Ga–Zn oxide (In:Ga:Zn = 2:1:2)", "defect": "one added H", "series": "Added H atoms in amorphous In–Ga–Zn oxide (In:Ga:Zn = 2:1:2), from site to site", "method": "Plane-wave PAW DFT in our DFT code, at the one k-point (¼, ¼, ¼) and at the film's own fixed lattice. r²SCAN found the structures, with the middle of a smooth cutoff at 330 eV in the searches and then at 540 eV. HSE06, DD-PBE0 and HISS are single points at those structures, at 510 eV. DD-PBE0 has 1/ε∞ = 0.265 of exact exchange, by the film's calculated ε∞, and HISS is a double range-separated hybrid. An even number of electrons was relaxed without spin, and then tested for a lower magnetic state in r²SCAN, but in the hybrids only at saddles with a narrow gap. \"HSE06, relaxed\" is no single point, but has each structure converged again in HSE06. At each charge DFT relaxed starting structures about the site, and for a full shell that stayed there a learned potential proposed more. The lowest form at the site was taken, which needn't be the lowest in the cell. Where hops were searched, it then settled, step by step, into any lower minimum that it reaches with its electrons kept, either over less than 0.2 eV or, if that minimum is no hop away, by a way no higher than its lowest hop. Values are for the settled form unless they say otherwise. H was searched throughout one sphere, of radius 3.5 Å about an O, so its forms lie at different places. At +1 it's a hydroxyl. At −1 it was searched as H⁻ on metal, and separately as a hydroxyl beside two electrons that metals trap within 4.2 Å of the H, and a level takes the lower of those in each method unless it says otherwise. That second search mostly began by drawing two metals together as the O between them made way. It had no learned potential, hops or settling, so how fast its form arises is unknown, and charge 0 wasn't started from it. A hop moves an O or H by over 1.5 Å to another site, or changes what an H is bonded to. It keeps any trapped electrons at every minimum and saddle on its way, and in r²SCAN has a barrier back of at least 0.15 eV. Its barrier is r²SCAN's highest saddle over the start, with no zero-point energy or correction for images. Where it has several, those within 0.1 eV of that one were tested too, and some lower ones, as where its prefactor is large. Its rate adds the waiting time over any of them that lengthens the wait by a quarter or more in some method. An untested one may still be the slowest. A rate is along that one way, and counts no time in any minimum but the start. A hop's end may fall further. A single hop may be undone, so these aren't the activation energies of diffusion. Climbing-image nudged elastic bands (NEBs) ran towards the likeliest neighbouring minima. A saddle was sought at each hump, and any that converged was relaxed down both sides, until saddles, or NEBs with no hump, joined the two ends, or a few rounds had run. The lowest hops found are given, with each sort of end in turn. Rates are from harmonic transition-state theory with quantum modes and no thermal expansion, times Skodje and Truhlar's tunnelling factor for a parabolic barrier. A prefactor is one saddle's rate divided by exp(−barrier/kT), so it includes the zero-point energy, which the barrier leaves out. Every method's rate has r²SCAN's prefactor, in which any other mode within 15 cm⁻¹ of zero counts as 15. The modes are the whole cell's, at the lower cutoff. Structures and charges are r²SCAN's. In, Ga and Zn count as bonded to O within 2.65, 2.35 and 2.5 Å, and to H within 2.45, 2.2 and 2.25. A bond to O is broken or made if it passes that by 0.15 Å on both sides. Coordinates are in Å from the O, the vacant site, the H or the middle of two H.", "film's_making": "The film is modelled by 7 cubic, periodic and stoichiometric cells of 161 atoms, with no surface and no hydrogen of their own. A learned potential cooled each from a melt, at 10 K/ps from 1,900 to 700 K, at no pressure. 1 more of this film's cells was dropped for beginning to crystallise. r²SCAN relaxed the cells to zero pressure, though a cube keeps a shear stress of about 1 GPa, and aged them: it put a vacancy (neutral, and +2) or a proton at each O, or a hydride beside each metal atom, relaxed, undid that and relaxed again, and kept any form that was over 0.04 eV lower with no O–O or metal–metal bond. A wider search can still find lower ones. A sputtered or ALD film isn't made so, and its structure may differ.", "known_errors": "At 34 sites r²SCAN's search was repeated with twice the effort and another seed. Of their 50 lowest barriers, 37 stayed within 0.05 eV. The rest moved by a median of 24%, and three several-fold, mostly as the defect began in another form. At the full cutoff and with opposite finite differences, 12 hops' r²SCAN prefactors moved by 0.08 of a decade (root mean square; 20%), but the harmonic approximation itself wasn't tested. Converged again in cells eight times as large, in r²SCAN at the lower cutoff, 61 barriers moved by 0.10 eV (root mean square; 12% of their mean), and most where the defect rearranges the film widely. Nine more had saddles whose filled level lay over r²SCAN's conduction edge or within 0.3 eV of it, and at least four of those ionised. Even with their electrons kept at the defect, the nine fell by 25% on average (17% in HSE06 at those structures), and two by over 75%. At the same structures, 31 r²SCAN barriers differed in VASP by 0.05 eV (root mean square; 6%). Against the RPA at the same structures, 36 barriers of defects with H were on average 12% lower in r²SCAN, and 7 to 8% in HSE06 and DD-PBE0, while HISS's scattered by 12%. For 24 of bare vacancies, the root mean square difference was 5% in HSE06 and DD-PBE0, 10% in r²SCAN and 14% in HISS. ", "lab_check": "We found no measurement of single hops in a film, or of H⁻'s, so only H⁺'s long-range diffusion was tested. For H⁺ in crystalline In₂O₃, HSE06's diffusivity at 450 °C was 6 times the measured one, within our bar of 30 times, but its activation energy was 44% (0.21 eV) too high, which misses our bar of 25%. In amorphous InGaZnO₄, HSE06's diffusivity (a geometric mean of eight cells) was off from four measured ones by a factor of 12 (from the logarithms' root mean square), within the bar of 30, being about 12 times too low at 100 °C and 19 times too high at 400. Its activation energy was 54% (0.44 eV) over the slope through those four, which misses the bar of 25%, and the other methods' were 46 to 68% over. The search was widened after the first comparison, in which HSE06 had a factor of 14 and 61%. The four are from one study, by way of a later paper's figure, of films rich in H whose ratio we took to be 1:1:1, and don't lie on one line: deuterium's slope up to 200 °C is 0.89 eV, and H's from 300 °C is 1.29. In crystalline ZnO, where we set no bar as measured slopes disagree, HSE06's diffusivity at 300 °C was about 85 times two measured ones, which traps may lower. Models of films' anneals and transistors' drift that were built on like calculations have missed their tests against measurements.", "cell": {"atoms": "In28 Ga14 Zn28 O91", "side_Å": 12.76, "film's_density_g/cm³": 6.03}, "site": "cell 5, site 157, an O that was chosen at random, apart from its cell's others", "charges": [{"charge": "+1", "start": {"hydrogen_is": "a hydroxyl", "hydrogen": [{"nearest_O_Å": 1.031, "next_O_Å": 1.47, "between_those_O_Å": 2.5, "nearest_O's_metals": "Ga at 1.98 Å (4 O), In at 2.24 Å (5 O), In at 2.31 Å (6 O)", "Bader_charge_e": 0.64}]}, "search": "13 relaxations at neighbouring places, 30 NEBs and 29 saddles", "hops": [{"hop": "the proton moves to another O", "saddles_on_the_way": 1, "H_moves_Å": [2.45], "film's_change": {"furthest_move": "O by 0.78 Å", "move_over_0.5_Å": "2 O and 2 In", "bonds_broken": "1 In–O", "bonds_made": "2 In–O"}, "saddle": {"its_unstable_mode_moves_most": "H", "hydrogen": [{"nearest_O_Å": 1.187, "next_O_Å": 1.32, "between_those_O_Å": 2.51, "nearest_O's_metals": "In at 2.13 Å (5 O), In at 2.13 Å (5 O), In at 2.30 Å (5 O)", "Bader_charge_e": 0.61}], "atoms_within_3.5_Å_of_the_moving_H_xyz": "H 0.00 0.00 0.00; O 0.75 0.88 0.25; O -0.86 -0.96 -0.27; In -2.25 0.81 -0.61; In 2.31 -0.35 1.03; Zn -0.66 -2.38 1.14; O -1.44 2.07 1.03; O 1.04 -1.57 2.11; In 1.68 1.86 -1.39; O -1.63 0.28 -2.59; O 2.82 -0.09 -1.20; In -1.11 -1.76 -2.39; In 0.57 2.76 1.56", "imaginary_wavenumber_cm⁻¹": 978}, "end": {"hydrogen_is": "a hydroxyl", "hydrogen": [{"nearest_O_Å": 0.978, "next_O_Å": 2.1, "between_those_O_Å": 3.03, "nearest_O's_metals": "Zn at 2.02 Å (5 O), In at 2.30 Å (6 O), In at 2.49 Å (5 O)", "Bader_charge_e": 0.58}]}, "end_over_the_start_eV": {"r²SCAN": 0.38, "HSE06": 0.49, "DD-PBE0": 0.5, "HISS": 0.57, "HSE06, relaxed": 0.49}, "barrier_eV": {"r²SCAN": 0.86, "HSE06": 1.04, "DD-PBE0": 1.06, "HISS": 1.25, "HSE06, relaxed": 1.04}, "barrier's_range_across_methods": {"eV": 0.4, "percent_of_their_mean": 38}, "zero-point_change_eV": -0.15, "rates": {"100 °C": {"prefactor_THz": 750.0, "log10_of_the_rate_per_second": {"r²SCAN": 3.3, "HSE06": 0.9, "DD-PBE0": 0.5, "HISS": -2.0, "HSE06, relaxed": 0.9}, "range_in_decades": 5.3, "H's_rate_over_D's": 3.9}, "250 °C": {"prefactor_THz": 210.0, "log10_of_the_rate_per_second": {"r²SCAN": 6.1, "HSE06": 4.3, "DD-PBE0": 4.1, "HISS": 2.3, "HSE06, relaxed": 4.3}, "range_in_decades": 3.8, "H's_rate_over_D's": 2.5}, "400 °C": {"prefactor_THz": 110.0, "log10_of_the_rate_per_second": {"r²SCAN": 7.6, "HSE06": 6.3, "DD-PBE0": 6.1, "HISS": 4.7, "HSE06, relaxed": 6.3}, "range_in_decades": 3.0, "H's_rate_over_D's": 2.0}}}, {"hop": "the proton moves to another O", "saddles_on_the_way": 2, "at_the_highest": "H turns on its O", "H_moves_Å": [3.58], "film's_change": {"furthest_move": "In by 0.65 Å", "move_over_0.5_Å": "1 In", "bonds_broken": "1 In–O and 1 Ga–O", "bonds_made": "2 In–O"}, "saddle": {"its_unstable_mode_moves_most": "H", "hydrogen": [{"nearest_O_Å": 0.978, "next_O_Å": 2.06, "between_those_O_Å": 2.89, "nearest_O's_metals": "Ga at 1.86 Å (4 O), Ga at 1.91 Å (4 O)", "Bader_charge_e": 0.63}], "atoms_within_3.5_Å_of_the_moving_H_xyz": "H 0.00 0.00 0.00; O -0.30 -0.88 0.31; O -0.20 2.01 0.39; O 1.68 0.89 -0.97; In 1.61 1.29 1.23; Ga -1.58 -1.64 -0.89; Ga 0.40 -2.11 1.52; Ga 0.59 2.39 -1.32; O -1.05 -0.95 -2.49; In 0.98 -0.32 -2.70; Zn -1.66 2.41 1.52; O 2.60 -0.40 2.09; O 0.12 1.70 -2.97", "imaginary_wavenumber_cm⁻¹": 473}, "end": {"hydrogen_is": "a hydroxyl", "hydrogen": [{"nearest_O_Å": 1.021, "next_O_Å": 1.6, "between_those_O_Å": 2.61, "nearest_O's_metals": "Ga at 1.87 Å (4 O), Ga at 1.92 Å (4 O)", "Bader_charge_e": 0.64}]}, "end_over_the_start_eV": {"r²SCAN": 0.91, "HSE06": 0.91, "DD-PBE0": 0.91, "HISS": 0.86, "HSE06, relaxed": 0.92}, "barrier_eV": {"r²SCAN": 1.11, "HSE06": 1.08, "DD-PBE0": 1.07, "HISS": 0.97, "HSE06, relaxed": 1.08}, "barrier's_range_across_methods": {"eV": 0.13, "percent_of_their_mean": 13}, "zero-point_change_eV": 0.05, "rates": {"100 °C": {"prefactor_THz": 0.73, "log10_of_the_rate_per_second": {"r²SCAN": -3.1, "HSE06": -2.7, "DD-PBE0": -2.6, "HISS": -1.3, "HSE06, relaxed": -2.7}, "range_in_decades": 1.8, "H's_rate_over_D's": 1.2}, "250 °C": {"prefactor_THz": 1.1, "log10_of_the_rate_per_second": {"r²SCAN": 1.4, "HSE06": 1.6, "DD-PBE0": 1.7, "HISS": 2.7, "HSE06, relaxed": 1.6}, "range_in_decades": 1.3, "H's_rate_over_D's": 1.1}, "400 °C": {"prefactor_THz": 1.3, "log10_of_the_rate_per_second": {"r²SCAN": 3.8, "HSE06": 4.0, "DD-PBE0": 4.1, "HISS": 4.8, "HSE06, relaxed": 4.0}, "range_in_decades": 1.0, "H's_rate_over_D's": 1.1}}}, {"hop": "the proton moves to another O", "saddles_on_the_way": 1, "H_moves_Å": [2.4], "film's_change": {"furthest_move": "In by 0.66 Å", "move_over_0.5_Å": "1 In", "bonds_broken": "1 Ga–O", "bonds_made": "2 In–O"}, "saddle": {"its_unstable_mode_moves_most": "H", "hydrogen": [{"nearest_O_Å": 1.105, "next_O_Å": 1.43, "between_those_O_Å": 2.52, "nearest_O's_metals": "Ga at 1.89 Å (4 O), Zn at 2.10 Å (4 O), In at 2.21 Å (5 O)", "Bader_charge_e": 0.62}], "atoms_within_3.5_Å_of_the_moving_H_xyz": "H 0.00 0.00 0.00; O 0.67 0.37 -0.79; O -0.61 -0.59 1.16; Ga -2.15 0.45 1.35; In 2.25 -1.17 -0.67; Ga 0.05 0.93 -2.48; O 1.68 -1.71 1.21; In 1.32 -0.06 2.39; O -2.72 -0.35 -0.22; Zn 1.79 2.07 -0.28; In -1.72 -2.33 0.06; O 2.14 1.67 1.54; O -1.20 2.14 -2.04; O -2.12 2.28 1.21; Zn -1.40 3.09 -0.37; O -0.95 -2.72 -1.91", "imaginary_wavenumber_cm⁻¹": 304}, "end": {"hydrogen_is": "a hydroxyl", "hydrogen": [{"nearest_O_Å": 0.975, "next_O_Å": 2.49, "between_those_O_Å": 3.39, "nearest_O's_metals": "Ga at 1.90 Å (4 O), Zn at 2.13 Å (4 O), In at 2.27 Å (5 O)", "Bader_charge_e": 0.6}]}, "end_over_the_start_eV": {"r²SCAN": 1.05, "HSE06": 1.13, "DD-PBE0": 1.13, "HISS": 1.11, "HSE06, relaxed": 1.13}, "barrier_eV": {"r²SCAN": 1.27, "HSE06": 1.33, "DD-PBE0": 1.34, "HISS": 1.34, "HSE06, relaxed": 1.34}, "barrier's_range_across_methods": {"eV": 0.07, "percent_of_their_mean": 5}, "zero-point_change_eV": -0.06, "rates": {"100 °C": {"prefactor_THz": 150.0, "log10_of_the_rate_per_second": {"r²SCAN": -3.0, "HSE06": -3.9, "DD-PBE0": -3.9, "HISS": -3.9, "HSE06, relaxed": -3.9}, "range_in_decades": 1.0, "H's_rate_over_D's": 1.8}, "250 °C": {"prefactor_THz": 98.0, "log10_of_the_rate_per_second": {"r²SCAN": 1.8, "HSE06": 1.1, "DD-PBE0": 1.1, "HISS": 1.1, "HSE06, relaxed": 1.1}, "range_in_decades": 0.7, "H's_rate_over_D's": 1.5}, "400 °C": {"prefactor_THz": 78.0, "log10_of_the_rate_per_second": {"r²SCAN": 4.4, "HSE06": 3.9, "DD-PBE0": 3.9, "HISS": 3.9, "HSE06, relaxed": 3.9}, "range_in_decades": 0.5, "H's_rate_over_D's": 1.3}}}]}, {"charge": "−1", "start": {"hydrogen_is": "H on metal", "hydrogen": [{"nearest_O_Å": 2.489, "its_metals": "In at 1.83 Å (5 O), In at 2.22 Å (5 O)", "Bader_charge_e": -0.45}]}, "search": "22 relaxations at neighbouring places, 19 NEBs and 22 saddles", "ionising": "It can give electrons to the conduction band, as it becomes a hydroxyl. In r²SCAN the lowest such way found has its top 0.84 eV over the start. That is only an upper bound, and has no rate, since the band lies well over its true edge at this k-point. That way is lower than any hop that was found at this charge, so in r²SCAN it would probably ionise first.", "hops": [{"hop": "H moves among the metals", "saddles_on_the_way": 2, "H_moves_Å": [3.99], "film's_change": {"furthest_move": "O by 0.87 Å", "move_over_0.5_Å": "2 O, 1 In and 2 Zn", "bonds_broken": "3 In–O and 3 Zn–O", "bonds_made": "2 In–O, 1 Ga–O and 2 Zn–O"}, "saddle": {"its_unstable_mode_moves_most": "H", "hydrogen": [{"nearest_O_Å": 2.036, "its_metals": "In at 1.73 Å (4 O)", "Bader_charge_e": -0.32}], "atoms_within_3.5_Å_of_the_moving_H_xyz": "H 0.00 0.00 0.00; In 1.14 -1.25 0.38; O -0.96 1.79 -0.14; In 0.77 2.41 0.97; O -0.55 -2.66 0.23; O 2.36 1.03 1.06; Zn -0.33 2.28 -1.91; O 2.44 -1.30 -1.29; In -2.51 1.38 1.19; O 1.45 -1.29 2.51", "imaginary_wavenumber_cm⁻¹": 119}, "end": {"hydrogen_is": "H on metal", "hydrogen": [{"nearest_O_Å": 2.67, "its_metals": "Zn at 1.60 Å (3 O), Zn at 1.84 Å (4 O)", "Bader_charge_e": -0.4}]}, "end_over_the_start_eV": {"r²SCAN": -0.55, "HSE06": -0.65, "DD-PBE0": -0.66, "HISS": -0.78, "HSE06, relaxed": -0.66}, "barrier_eV": {"r²SCAN": 0.84, "HSE06": 0.81, "DD-PBE0": 0.8, "HISS": 0.76, "HSE06, relaxed": 0.78}, "barrier's_range_across_methods": {"eV": 0.08, "percent_of_their_mean": 10}, "zero-point_change_eV": -0.01, "rates": {"100 °C": {"prefactor_THz": 16.0, "log10_of_the_rate_per_second": {"r²SCAN": 1.8, "HSE06": 2.3, "DD-PBE0": 2.4, "HISS": 2.9, "HSE06, relaxed": 2.6}, "range_in_decades": 1.1, "H's_rate_over_D's": 1.3}, "250 °C": {"prefactor_THz": 17.0, "log10_of_the_rate_per_second": {"r²SCAN": 5.1, "HSE06": 5.5, "DD-PBE0": 5.5, "HISS": 5.9, "HSE06, relaxed": 5.7}, "range_in_decades": 0.8, "H's_rate_over_D's": 1.2}, "400 °C": {"prefactor_THz": 17.0, "log10_of_the_rate_per_second": {"r²SCAN": 6.9, "HSE06": 7.2, "DD-PBE0": 7.2, "HISS": 7.5, "HSE06, relaxed": 7.4}, "range_in_decades": 0.6, "H's_rate_over_D's": 1.2}}}, {"hop": "H moves among the metals", "saddles_on_the_way": 2, "H_moves_Å": [3.73], "film's_change": {"furthest_move": "O by 0.54 Å", "move_over_0.5_Å": "1 O", "bonds_made": "1 In–O"}, "saddle": {"its_unstable_mode_moves_most": "H", "hydrogen": [{"nearest_O_Å": 2.126, "its_metals": "Ga at 1.68 Å (4 O), Zn at 1.74 Å (4 O), Ga at 1.94 Å (5 O)", "Bader_charge_e": -0.49}], "atoms_within_3.5_Å_of_the_moving_H_xyz": "H 0.00 0.00 0.00; Ga -0.70 1.36 0.68; Zn -0.45 -1.59 0.55; Ga 1.87 0.19 -0.51; O 1.07 -1.52 -1.03; O -1.91 -0.17 1.07; O 1.07 1.94 0.14; O 1.47 0.90 -2.26; O -1.61 2.31 -0.68; O 2.61 -0.19 1.37; In 0.22 -0.67 -2.93; O -0.11 -2.07 2.40; O -0.96 2.00 2.39; In 0.28 2.63 -2.04; O -1.41 -3.19 -0.01", "imaginary_wavenumber_cm⁻¹": 342}, "end": {"hydrogen_is": "H on metal", "hydrogen": [{"nearest_O_Å": 2.349, "its_metals": "Ga at 1.86 Å (4 O), In at 1.89 Å (4 O), Zn at 2.17 Å (4 O)", "Bader_charge_e": -0.48}]}, "end_over_the_start_eV": {"r²SCAN": 0.18, "HSE06": 0.26, "DD-PBE0": 0.27, "HISS": 0.38, "HSE06, relaxed": 0.25}, "barrier_eV": {"r²SCAN": 1.05, "HSE06": 1.18, "DD-PBE0": 1.21, "HISS": 1.39, "HSE06, relaxed": 1.18}, "barrier's_range_across_methods": {"eV": 0.34, "percent_of_their_mean": 28}, "zero-point_change_eV": -0.05, "rates": {"100 °C": {"prefactor_THz": 60.0, "log10_of_the_rate_per_second": {"r²SCAN": -0.5, "HSE06": -2.2, "DD-PBE0": -2.5, "HISS": -5.0, "HSE06, relaxed": -2.2}, "range_in_decades": 4.6, "H's_rate_over_D's": 1.1}, "250 °C": {"prefactor_THz": 56.0, "log10_of_the_rate_per_second": {"r²SCAN": 3.6, "HSE06": 2.4, "DD-PBE0": 2.1, "HISS": 0.3, "HSE06, relaxed": 2.4}, "range_in_decades": 3.3, "H's_rate_over_D's": 1.1}, "400 °C": {"prefactor_THz": 56.0, "log10_of_the_rate_per_second": {"r²SCAN": 5.9, "HSE06": 4.9, "DD-PBE0": 4.7, "HISS": 3.3, "HSE06, relaxed": 4.9}, "range_in_decades": 2.5, "H's_rate_over_D's": 1.2}}}], "notes": ["The search also has a saddle that r²SCAN converged from a structure to which HSE06 had carried a higher one."]}], "note_on_the_runs": "A run of rough relaxations has up to four, with the time of all and the steps of the longest.", "run_times": ["rough r²SCAN relaxations of a search, in our DFT code, 10 runs (162 atoms): 100 to 509 s each on 8 vCPUs (AMD EPYC).", "rough r²SCAN bands, with their saddles and descents, in our DFT code, 49 runs (162 atoms): 112 to 2,101 s each on 8 vCPUs (AMD EPYC, Intel Xeon).", "r²SCAN saddle search and single point, in our DFT code, 7 runs (162 atoms): 246 to 398 s each on 8 vCPUs (AMD EPYC, Intel Xeon).", "single points in HSE06, DD-PBE0, HISS, with the search for lower states, in our DFT code, 9 runs (162 atoms): 36 to 51 s each on one H200.", "HSE06 saddle search and single point, in our DFT code, 5 runs (162 atoms): 27 to 54 s each on one H200.", "r²SCAN relaxation and single point, in our DFT code, 5 runs (162 atoms): 215 to 260 s each on 8 vCPUs (AMD EPYC).", "HSE06 relaxation and single point, in our DFT code, 5 runs (162 atoms): 20 to 28 s each on one H200.", "the whole cell's rough r²SCAN force constants, by finite differences, in our DFT code, 6 runs (162 atoms): 154 to 200 s each on one H200.", "a rough r²SCAN saddle and its descents, in our DFT code (162 atoms): 1,312 s on 4 vCPUs (Intel Xeon).", "single points in HSE06, DD-PBE0, HISS, with the search for lower states, in our DFT code (162 atoms): 38 s on one H100.", "HSE06 saddle search and single point, in our DFT code (162 atoms): 29 s on one H100.", "the whole cell's rough r²SCAN force constants, by finite differences, in our DFT code, 2 runs (162 atoms): 167 to 204 s each on one H100.", "single points in r²SCAN, HSE06, DD-PBE0, HISS, with the search for lower states, in our DFT code, 2 runs (162 atoms): 57 to 63 s each on one H100."]}